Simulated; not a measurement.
{"formula": "Pd2PtCu4", "space_group": "Immm", "property": "electric field gradients and quadrupole couplings", "method": {"name": "r²SCAN", "program": "our DFT code", "known_error": "These runs use's own PAW data, which differ from the ground state's."}, "notes": ["The gradients are for atoms at rest. Vzz is the tensor's principal value of largest size. A coupling is the size of eQVzz/h, for the isotope's tabulated quadrupole moment Q (Stone, IAEA, INDC(NDS)-0833, 2021). A site's number counts its element's sites in the structure's order.", "Spin–orbit coupling is left out, which can move the gradients at and beside Pt. In our tests it moved some heavy elements' by next to nothing, and Bi's in Bi₂Se₃ by over half.", "At Pd, Cu1 and Cu2, a coarser mesh of k-points may change the gradient by up to a quarter, or by 0.04 × 10²¹ V/m² where it is small.", "We haven't compared a gradient at Pt with measurement, so the known error doesn't cover it."], "structure": {"cell": {"a": 2.673, "b": 4.394, "c": 16.117}, "sites": [["Pd", "4i", 0, 0, 0.2792], ["Pt", "2a", 0, 0, 0], ["Cu", "4j", 0.5, 0, 0.1357], ["Cu", "4j", 0.5, 0, 0.4188]], "relaxed_in": "r²SCAN", "starting_structure": "a calculated one from the Alexandria database"}, "values": {"sites": {"Pd": {"Vzz_1e21_V_per_m2": 2.04, "asymmetry": 0.6, "isotope": "105Pd", "quadrupole_coupling_size_MHz": 32.6, "highest_NQR_line_MHz": 9.21}, "Pt": {"Vzz_1e21_V_per_m2": -9.51, "asymmetry": 0.02, "Vzz_axis": "along a (towards a neighbouring Pt)"}, "Cu1": {"Vzz_1e21_V_per_m2": -1.23, "asymmetry": 0.52, "isotope": "63Cu", "quadrupole_coupling_size_MHz": 6.53, "highest_NQR_line_MHz": 3.41}, "Cu2": {"Vzz_1e21_V_per_m2": 1.05, "asymmetry": 0.33, "isotope": "63Cu", "quadrupole_coupling_size_MHz": 5.6, "highest_NQR_line_MHz": 2.85}}}, "ground_state": {"method": "r²SCAN", "program": "our DFT code", "energy_above_hull_meV_per_atom": 106, "magnetic_order": "none"}, "notes_on_the_results": {"notes": ["By Löwdin's projections in our DFT code, Pt's d orbitals hold 9.22 electrons, and dxy + dx²−y² − (dxz + dyz)/2 − dz² is +0.04, with z along the axis of Vzz. These counts move charge from anions to cations, so they compare only between sites with like neighbours, and to about 0.03 electron. A positive imbalance makes Vzz more positive, but uneven p orbitals, which aren't counted, often outweigh it.", "The gradient at Pd and Pt is what is left of large parts that cancel. In our repeats of gradients over 0.3 × 10²¹ V/m² that passed our other checks, our DFT code's and VASP's sizes differed by over a quarter at 3 of 36 sites of Pd."]}, "run_times": {"this_property": ["Our DFT code, r²SCAN single point with electric field gradients (7 atoms, 4,480 k-points): 86 s on 4 vCPUs (Intel Xeon).", "Our DFT code, r²SCAN single point with electric field gradients on a coarser k-mesh as a check (7 atoms, 2,160 k-points): 42 s on 4 vCPUs (Intel Xeon).", "Our DFT code, r²SCAN single point (7 atoms, 960 k-points): 49 s on 4 vCPUs (Intel Xeon).", "Together these used 12 vCPU-minutes."]}}